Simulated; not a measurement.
{"formula": "K5PdAuO2", "space_group": "P4/mmm", "property": "Bader charges", "method": {"name": "r²SCAN+rVV10, with Bader's analysis of the density", "program": "our DFT code", "known_error": "In our tests on over 100 crystals, our DFT code's and VASP's mean charges of an element differed by 0.01 e in the median, and by about 0.3 e at most, in perchlorates, where our DFT code's match a calculation with all the electrons."}, "notes": ["A Bader charge is not an oxidation state: in a salt it's usually smaller, and in an alloy it also counts how the atoms share the space.", "Our own script averages the atoms' charges, and gives any maximum of the density on a bond between two like atoms of a non-metal or metalloid to those atoms.", "The values leave out spin–orbit coupling.", "The remaining notes are on the crystal's structure and ground state.", "The ground state's two gaps alone don't show whether spin–orbit coupling has inverted the bands."], "caution": "The crystal's structure or ground state is in some doubt; see the notes after the results.", "values": {"mean_charges_e": {"K": 0.77, "Pd": -0.34, "Au": -0.87, "O": -1.32}, "mean_basin_volumes_Å3": {"K": 23.2, "Pd": 39.5, "Au": 54.2, "O": 17.2}}, "structure": {"cell": {"a": 5.229, "c": 9.108}, "sites": [["K", "1a", 0, 0, 0], ["K", "4i", 0, 0.5, 0.2873], ["Pd", "1b", 0, 0, 0.5], ["Au", "1c", 0.5, 0.5, 0], ["O", "2g", 0, 0, 0.275]], "relaxed_in": "r²SCAN+rVV10", "starting_structure": "a calculated one from the Alexandria database"}, "ground_state": {"method": "r²SCAN+rVV10", "program": "our DFT code", "energy_above_hull_meV_per_atom": 95, "magnetic_order": "none"}, "notes_on_the_results": {"notes": ["The basins leave out 2% of the cell, where the density is under 0.001 electrons per bohr³.", "The remaining notes are on the crystal's structure and ground state.", "In r²SCAN+rVV10, a gap as narrow as this crystal's is often half the real one, or less."]}, "run_times": {"this_property": ["Our DFT code, r²SCAN+rVV10 single point with Bader charges (9 atoms, 150 k-points): 31 s on 4 vCPUs (Intel Xeon)."]}}